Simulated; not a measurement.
{"formula": "YAlS3", "space_group": "Pnma", "property": "surface energy and band edges", "of": {"face": "(1 0 0)", "termination": "2 S, with Y at 0.56 Å beneath it as cut"}, "method": {"name": "r²SCAN on a slab, with HSE06 for the band edges that are marked so", "program": "dft", "known_error": "In our tests on ten faces, ionisation energies were on average 0.4 eV off in HSE06 and 0.8 in r²SCAN, and up to 1.1 and 1.7 too low (MgO), and seven faces' affinities 0.3 and 0.4 eV off on average, and up to 0.9 and 1.2; the surface energy is untested."}, "notes": ["The cut breaks 10.6 Y–S (2.71 to 2.87 Å) and 7.1 Al–S (2.49 Å) bonds per nm², for the two new faces together.", "The slab is bare and stoichiometric. A learned potential (PET-OMat) chose its cut and starting positions, from which r²SCAN relaxed it, with its middle held. A reconstruction may have been missed.", "The remaining notes are on the crystal's structure and ground state.", "The gap in r²SCAN is typically 20 to 30% too narrow, by our tests."], "caution": "The crystal's structure or ground state is in some doubt; see the notes after the results.", "values": {"surface_energy_J_per_m2": 0.71, "ionisation_energy_eV": 6.35, "electron_affinity_eV": 3.66, "ionisation_energy_hse06_eV": 6.7, "electron_affinity_hse06_eV": 3.51, "gap_at_face_eV": 2.69, "tensile_surface_stress_averaged_over_directions_N_per_m": 0.8, "outer_atoms_move_out_from_slab_middle_A": {"S": -0.1}}, "structure": {"cell": {"a": 6.794, "b": 9.048, "c": 6.255}, "sites": [["Y", "4c", 0.1012, 0.25, 0.4641], ["Al", "4a", 0, 0, 0], ["S", "4c", 0.4713, 0.25, 0.6239], ["S", "8d", 0.1841, 0.5578, 0.6836]], "relaxed_in": "r²SCAN", "starting_structure": "a calculated one from the Alexandria database", "slab": {"atoms": 60, "thickness_A": 20.4, "surface_cell": {"a": 6.25, "b": 9.05, "gamma": 90.0}}}, "ground_state": {"method": "r²SCAN", "program": "dft", "energy_above_hull_meV_per_atom": 46, "magnetic_order": "none"}, "notes_on_the_results": {"notes": ["The remaining notes are on the crystal's structure and ground state.", "Another structure of this formula, one from Alexandria in space group Ama2, lies 8 meV per atom below the crystal."]}, "run_times": {"this_property": ["The learned potential PET-OMat, first guess at the structure, which DFT may not use (20 atoms): 13 s on 4 vCPUs (Intel Xeon).", "The learned potential PET-OMat, screening and relaxations of candidate slabs, 3 runs (at most 128 atoms): from 82 s (1 face) to 7.6 min (14 faces) on 16 vCPUs (Intel Xeon), summing to 11 min.", "r²SCAN relaxation in a fixed cell, 8 runs (cell with vacuum): from 11 s (40 atoms, 6 k-points, 5 steps) to 4.9 min (120 atoms, 4 k-points, 13 steps) on 16 vCPUs, summing to 13 min.", "r²SCAN single point, 10 runs (cell with vacuum): from 10 s (40 atoms, 12 k-points) to 80 s (120 atoms, 6 k-points) on 16 vCPUs, summing to 6.9 min.", "r²SCAN single point, 5 runs: from 14 s (20 atoms, 36 k-points) to 36 s (40 atoms, 4 k-points, cell with vacuum) on 4 vCPUs, summing to 1.8 min.", "r²SCAN single point with band energies, 4 runs (cell with vacuum): from 71 s (60 atoms, 12 k-points, bands at 14 k-points) to 4.5 min (120 atoms, 6 k-points, bands at 14 k-points) on 16 vCPUs (Intel Xeon), summing to 11 min.", "r²SCAN single point with band energies, 2 runs (20 atoms, bands at 1 k-point): 16 s (36 k-points) and 17 s (24 k-points) on 4 vCPUs (Intel Xeon).", "HSE06 single point with band energies (20 atoms, 36 k-points, bands at 4 k-points): 42 s on 16 vCPUs (Intel Xeon).", "HSE06 single point, 4 runs (cell with vacuum): from 45 s (40 atoms, 4 k-points) to 2.1 min (80 atoms, 2 k-points) on 16 vCPUs (Intel Xeon), summing to 5.6 min.", "Together these used 13 vCPU-hours.", "These runs were for 4 cuts of its faces together."]}}